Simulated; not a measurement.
{"formula": "Mg2Zr", "space_group": "I4/mmm", "property": "a calculation that gave no result", "of": {"calculation": "magnetocrystalline anisotropy", "settings": {"functional": "r2SCAN", "self-consistent": false}}, "method": {"name": "magnetocrystalline anisotropy, for the crystal as relaxed in r²SCAN", "program": "dft"}, "notes": ["The remaining notes are on the crystal's structure and ground state.", "r²SCAN can give a metal moments that are too large, or that the real one lacks, and can choose the wrong order."], "caution": "The crystal's structure or ground state is in some doubt; see the notes after the results.", "structure": {"cell": {"a": 3.187, "c": 13.158}, "sites": [["Mg", "4e", 0, 0, 0.3319], ["Zr", "2a", 0, 0, 0]], "relaxed_in": "r²SCAN", "starting_structure": "a calculated one from the Alexandria database"}, "ground_state": {"method": "r²SCAN", "program": "dft", "energy_above_hull_meV_per_atom": 12, "magnetic_order": "antiferromagnetic"}, "notes_on_the_results": {"notes": ["The anisotropy is not settled, since the spins' response to spin–orbit coupling could not be solved.", "The remaining notes are on the crystal's structure and ground state.", "In its magnetic order, a distortion strains the crystal by up to 0.5% and shifts atoms by up to 0.03 Å, which is averaged out in the structure that is given."]}, "run_times": {"this_calculation": ["r²SCAN single point with force-theorem magnetic anisotropy, stopped by an error (12 atoms, 144 k-points, spin-polarised): 40 s on 16 vCPUs (AMD EPYC)."]}}